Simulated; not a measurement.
{"formula": "YZn12", "space_group": "I4/mmm", "property": "vacancy", "of": {"defect": "Zn vacancy", "site": ["Zn", "8f", 0.25, 0.25, 0.25], "charge": 0}, "method": {"name": "r²SCAN supercell, relaxed in a fixed cell", "program": "dft", "known_error": "In 25 pure metals the vacancy's energy was 0.3 eV from the measured one on average and up to 1.1 eV off; no alloy or metallic compound was checked, and of magnetic compounds only two oxides, whose O vacancies were 0.3 and 0.9 eV too high."}, "notes": ["It is in a supercell of 52 atoms that repeats every 10.1 Å.", "Its cell was run without spin, so no moment was looked for.", "In the compound the chemical potential of Zn is at most its element's, and wherever it is lower, the vacancy costs less by as much.", "An element's sites are numbered in the order in which the structure lists them."], "structure": {"cell": {"a": 8.755, "c": 5.123}, "sites": [["Y", "2a", 0, 0, 0], ["Zn", "8f", 0.25, 0.25, 0.25], ["Zn", "8i", 0.3548, 0, 0], ["Zn", "8j", 0.2817, 0.5, 0]], "relaxed_in": "r²SCAN", "starting_structure": "a measured one from the Crystallography Open Database"}, "values": {"formation_energy_with_its_atom_put_in_its_element_eV": 0.76, "the_same_with_no_atom_moved_eV": 1.0, "element_as": "hcp Zn (space group P6_3/mmc)", "change_of_net_moment_muB": null}, "ground_state": {"method": "r²SCAN", "program": "dft", "energy_above_hull_meV_per_atom": 0, "magnetic_order": "none"}, "notes_on_the_results": {"notes": ["Of the sites that DFT relaxed, the cheapest is Zn1.", "Relaxing moves the nearest atoms: 10 Zn by 0.10 Å inwards on average.", "A learned potential (PET-OMat) gave DFT its first guesses, and found no other low minimum by pushing the atoms around this vacancy. Also relaxed: Zn3, 0.15 eV higher (its largest move is Zn's 0.14 Å); Zn2, 0.22 eV higher (its largest move is Zn's 0.05 Å). Part of that comparison is only on the relaxation's coarser k-points."]}, "run_times": {"this_property": ["The learned potential PET-OMat, relaxations of a supercell with a vacancy (51 atoms, 3 defect positions): 36 s on 16 vCPUs (Intel Xeon).", "r²SCAN relaxation in a fixed cell, 4 runs (3×3×3 k-mesh, 4 steps): from 25 s to 35 s (both of those: 51 atoms) on 16 vCPUs (AMD EPYC), summing to 1.9 min.", "r²SCAN single point, 6 runs: from 11 s (13 atoms, 768 k-points) to 90 s (51 atoms, 192 k-points) on 16 vCPUs (AMD EPYC), summing to 4.4 min.", "r²SCAN single point (13 atoms, 108 k-points): 8 s on 4 vCPUs (AMD EPYC).", "Together these used 1.8 vCPU-hours.", "Its runs, timed or not, include those on the perfect crystal, but not any shared ones behind its element's energy."]}}